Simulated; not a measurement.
{"formula": "K3Ac2PuS6", "space_group": "C2/m", "property": "magnetic ordering temperature, exchange couplings and magnons", "method": {"name": "r²SCAN+rVV10 fit to collinear orders' energies, with a classical Monte Carlo", "program": "The DFT code and UppASD 6.0.2", "known_error": "Our tests had too few crystals with such spins to give its error."}, "notes": ["These values belong to the calculated collinear order, which may well not be the real one, and another order would have others.", "The couplings are from the energies of collinear orders, with the relaxed crystal held. 10 runs were made, in cells of up to 24 atoms. The k-meshes have 18 to 20 points.", "The Curie–Weiss temperature is much rougher than an ordering temperature, and can have the wrong sign where couplings compete.", "With the same couplings, quantum spins S would have mean-field and Curie–Weiss temperatures (S + 1)/S times as large as these classical ones.", "The remaining notes are on the crystal's structure and ground state.", "A partly filled 5f shell has several states in r²SCAN, and a calculation can end in one that is up to 0.1 eV per atom above the lowest, with another gap and another ranking of the magnetic orders.", "r²SCAN puts the filled 5f levels of plutonium too high and the empty ones too low, so the real gap may be much wider than r²SCAN's.", "With spin–orbit coupling a gap in r²SCAN+rVV10 is usually too narrow, so it needn't be nearer the real one than the gap without.", "r²SCAN+rVV10 can choose the wrong magnetic order, or give one to a crystal that really has none."], "caution": "Some of these results are doubtful; see the notes after them.", "values": {"curie_temperature_K": null}, "structure": {"cell": {"a": 7.473, "b": 12.994, "c": 7.688, "beta": 109}, "sites": [["K", "2a", 0, 0, 0], ["K", "4g", 0, 0.3334, 0], ["Ac", "4h", 0, 0.1667, 0.5], ["Pu", "2d", 0, 0.5, 0.5], ["S", "4i", 0.2524, 0, 0.7133], ["S", "8j", 0.2307, 0.3402, 0.7145]], "relaxed_in": "r²SCAN+rVV10", "starting_structure": "a calculated one from the Alexandria database"}, "ground_state": {"method": "r²SCAN+rVV10", "program": "dft", "energy_above_hull_meV_per_atom": 9, "magnetic_order": "ferromagnetic", "kind_of_order_is_decided_in_this_method": false}, "notes_on_the_results": {"notes": ["The fit is too poor for any of the figures below to be given as a value. Such a misfit comes from couplings of more than two spins, from orbitals that are filled differently in different orders, or from longer couplings than could be fitted.", "They are fitted to E = −Σ J e·e over pairs of unit vectors, so a positive J favours parallel spins. There are 4 couplings, out to 8.8 Å, which take in those of longer bonds. Of the couplings, 3 are too small to tell from none, and taken as none. The fit misses the energies by 0.03 meV per spin, where those energies span 0.15 meV per spin. The spins are Pu 5.0 μB, by the orders' net moments. Spin–orbit coupling is left out, and the functional describes the f moments of Pu badly, so what follows may be far from the truth.", "The chief couplings in meV, each with the first atom's number of such neighbours: Pu–Pu −0.03 (4 at 7.49 Å).", "All of one atom's couplings add up to: Pu −0.11 meV.", "Cooled in UppASD, the model ends in a spiral or canted state, 0.11 meV per spin below this order. In that state the Pu–Pu pairs at 7.49 Å that are parallel in this order have a mean cosine of −1.00.", "In a classical Monte Carlo (UppASD) the cooled state orders at 0.18 K, against 0.43 K in mean field. That state isn't the collinear order that was calculated. In one direction its order has next to no stiffness, since its layers or chains are hardly coupled or since couplings cancel, and a lone layer or chain of such spins never quite orders. So the Monte Carlo's figure is only an estimate: the temperature at which the order spreads across the finite sample that was simulated, or across one of its layers. Whether and where the real crystal orders would depend on its anisotropy and on quantum fluctuations, which are left out. The Curie–Weiss temperature is −0.43 K for these classical spins.", "The remaining notes are on the crystal's structure and ground state.", "The ground state's moments on plutonium are the spins alone, without the orbital moments that spin–orbit coupling brings. The real moments on plutonium, and their order, may be quite different, or they may vanish.", "The magnetic order is undecided, since the lowest states are too close to rank with confidence. The spins lie 7.5 Å or more apart and hardly couple, so they would be paramagnetic at all but the lowest temperatures."]}, "run_times": {"this_property": ["r²SCAN+rVV10 single point, 10 runs (24 atoms, spin-polarised): from 56 s (20 k-points) to 7.2 min (18 k-points) on 16 vCPUs (Intel Xeon), summing to 33 min.", "UppASD, classical Heisenberg Monte Carlo temperature scan with the model's ground state (1 spin and 2 couplings per cell, supercells of some thousands of spins): 36 s on 16 vCPUs (Intel Xeon).", "Together these used 8.9 vCPU-hours."]}}